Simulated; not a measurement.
{"formula": "La2H4Po", "space_group": "R-3m", "property": "Bader charges", "method": {"name": "r²SCAN, with Bader's analysis of the density", "program": "our DFT code", "known_error": "In our tests on over 100 crystals, our DFT code's and VASP's mean charges of an element differed by 0.01 e in the median, and by about 0.3 e at most, in perchlorates, where our DFT code's match a calculation with all the electrons."}, "notes": ["A Bader charge is not an oxidation state: in a salt it's usually smaller, and in an alloy it also counts how the atoms share the space.", "Our own script averages the atoms' charges, and gives any maximum of the density on a bond between two like atoms of a non-metal or metalloid to those atoms.", "The values leave out spin–orbit coupling.", "The remaining notes are on the crystal's structure and ground state.", "Nearly all the compounds of Po from which the hull is built are copies of like elements' compounds, so a missing competing phase is likelier than usual.", "Without spin–orbit coupling, the gap in r²SCAN of a compound of Pb, Bi or Po can be far wider than the real one, as it is in PbTe and Bi₂Te₃.", "With spin–orbit coupling a gap in r²SCAN is usually too narrow, so it needn't be nearer the real one than the gap without."], "values": {"mean_charges_e": {"La": 1.8, "H": -0.64, "Po": -1.03}, "mean_basin_volumes_Å3": {"La": 21.3, "H": 9.8, "Po": 39.2}}, "structure": {"cell": {"a": 4.146, "c": 24.352}, "sites": [["La", "6c", 0, 0, 0.2371], ["H", "6c", 0, 0, 0.1369], ["H", "6c", 0, 0, 0.4361], ["Po", "3a", 0, 0, 0]], "relaxed_in": "r²SCAN", "starting_structure": "a guess, made by putting other elements into another crystal's structure, with its cell estimated from like compounds, by learned potentials and a fit to DFT's volumes"}, "ground_state": {"method": "r²SCAN", "program": "our DFT code", "energy_above_hull_meV_per_atom": 2, "magnetic_order": "none"}, "run_times": {"this_property": ["Our DFT code, r²SCAN single point with Bader charges (7 atoms, 392 k-points): 10 s on 4 vCPUs (Intel Xeon)."]}}